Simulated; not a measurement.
{"material": "amorphous SiO₂/largely crystalline HfO₂ with an oxide layer of 50% In and 50% Li, at 3.6×10¹⁴ cations/cm²", "family": "thinner and thicker dipole layers between amorphous silica and largely crystalline hafnia", "design": {"dopant": "Li", "codopant": "In", "share": 50, "cations": 4}, "added_cations_1e14_per_cm2": {"In": 1.81, "Li": 1.81}, "method": "Learned potentials made this structure. NEP89 quenched the two films, and PET-MAD relaxed them, and then, with every mass set to 25 u, melted the middle of the stack at 5000 K, held it at 3200 K for 4.5 ps, cooled it to 1400 K in 9 ps and then to 100 K, and relaxed it. r²SCAN at 500 eV (PAW, Γ point, dipole correction) then relaxed it for up to 12 steps, towards 0.12 eV/Å. Atoms tagged 0 stayed where the potentials put them, and those tagged 2 moved as one body. The undoped stacks' and crystalline oxides' values were calculated beforehand in the DFT code, with the same PAW files. A threshold shift is the vacuum step of a blank, which is the same stack with a layer of HfO₂, less this stack's. The blank's layer has as many cations as this one. What HSE06 adds to the blank is taken from a blank with eight. No cell was tested for whether bonds still join the silica to the hafnia.", "check_against_measurements": "At this dose the method failed its check. With La, Al and Y, mean shifts from the blank were 0.165 V off, where predicting no shift gives 0.166, though the three came out in the measured order. From the stack with no layer, which wasn't the check's zero, they were 0.05 V off. The measured values were interpolated or scaled from other doses, and the other elements and quantities are unchecked at this one. No measured shift was compared for In. No measured shift was compared for Li.", "limits": "There is no silicon channel, gate metal or fixed charge, and the layer was put at the interface by hand. The potentials have no explicit long-range electrostatics. PET-MAD's energies favour large dipoles more than r²SCAN's do, so it probably exaggerates differences between layers. The slab's free faces can set its gap. The melt's height is fixed by an assumed volume for each oxide, which the added thickness mostly repeats.", "note": "This is one small glass. Its step scatters from glass to glass by 0.6 to 1.2 V, depending on the layer, so only the mean of many is a prediction. A state's shares are as the DFT code divides it among the atoms, and another division would give other shares.", "zero_of_the_shifts": "The blank only adds HfO₂ to HfO₂, which should shift nothing, yet its vacuum step lies 0.21 ± 0.05 V from that of the stack with no layer, for an unknown cause. So the zero of these shifts is unsure by about that much, and those from the blank were mostly more negative than the measured ones.", "threshold_shift_of_all_cells_V": {"mean": -0.477, "standard_error": 0.083, "cells": 128, "mean_from_the_stack_with_no_layer": -0.264}, "r2SCAN": {"vacuum_step_hafnia_less_silica_eV": -0.417, "slab_gap_eV": 3.03, "highest_filled_state_shares": {"O": 0.95, "Si": 0.0, "Hf": 0.05, "Li": 0.0, "In": 0.0}, "lowest_empty_state_shares": {"O": 0.51, "Si": 0.04, "Hf": 0.06, "Li": 0.01, "In": 0.38}, "threshold_shift_V": -1.425, "largest_force_left_eV_per_angstrom": 0.101, "dopants": {"In": {"effective_coordination_number": 4.41, "oxygen_bond_angstrom": 2.088, "share_of_its_oxygens_on_Si": 0.44, "share_of_its_oxygens_on_Hf": 0.78}, "Li": {"effective_coordination_number": 2.96, "oxygen_bond_angstrom": 1.985, "share_of_its_oxygens_on_Si": 0.38, "share_of_its_oxygens_on_Hf": 0.75}}, "Si_O_Si_bridges": 42, "oxygens_on_one_Si": 12, "O_O_bonds": 0}, "structure_from_the_learned_potentials": {"cell_angstrom": [10.5, 10.5, 27.0], "elements": "O Si O Si O O O Si Si Si Si O O O O O O O Si O O O O O O O O Si Si O O O Si Si Si Si O O O O O Si O Si Si O O Si O O O Si Si Si O O Si O O O O O O O O O O Si Si O O Si O O O Hf Hf O O O O Hf Hf O O Hf O O O Hf Hf O Hf O O O O O O Hf Hf Hf O Hf Hf O O O O O O O O O Hf Hf Hf O O O O Hf Hf O O O Hf O O Hf O Hf Hf O Hf O O O O Hf O O O O O Li O O In Li In O", "tags": "00011100100010000111001100100010110000110000111000011111110011111011111012211122112222122111112111222211121111111112222122222211112121212212222211111111", "positions_angstrom": [[5.39, 8.342, 5.68], [2.246, 3.444, 5.764], [2.34, 6.485, 7.748], [2.67, 9.245, 11.04], [8.952, 5.326, 10.409], [6.171, 9.065, 15.826], [1.194, 2.421, 5.047], [0.856, 8.887, 6.263], [8.966, 4.112, 9.324], [4.861, 2.137, 6.379], [2.404, 6.354, 6.119], [0.125, 1.775, 7.372], [9.775, 9.291, 9.981], [1.341, 10.381, 5.825], [5.27, 7.155, 7.996], [6.27, 3.005, 6.391], [5.158, 4.375, 8.239], [3.749, 2.982, 10.252], [2.688, 1.86, 10.759], [9.744, 7.437, 11.901], [3.773, 2.955, 5.472], [7.704, 4.504, 8.274], [6.086, 8.99, 13.026], [6.906, 3.644, 14.444], [3.962, 6.274, 5.75], [1.108, 8.76, 7.86], [2.63, 8.233, 9.77], [6.443, 4.4, 7.244], [5.823, 9.786, 6.294], [7.312, 9.922, 5.705], [7.596, 0.282, 10.227], [1.628, 7.661, 5.524], [7.555, 2.38, 13.696], [7.382, 1.843, 10.597], [0.986, 2.712, 8.352], [5.941, 8.342, 8.852], [6.418, 5.698, 6.251], [5.719, 9.681, 7.923], [3.149, 0.29, 10.8], [1.213, 9.201, 11.716], [4.353, 1.982, 7.93], [0.433, 1.247, 5.868], [5.031, 0.62, 5.82], [8.786, 10.09, 6.258], [10.132, 9.017, 11.521], [5.403, 8.434, 10.384], [3.61, 8.554, 12.185], [1.553, 7.498, 8.762], [9.752, 8.802, 5.995], [9.444, 0.815, 5.406], [1.853, 4.984, 5.429], [3.058, 2.924, 13.679], [10.242, 6.146, 10.957], [5.182, 8.094, 11.968], [9.334, 10.045, 12.412], [2.344, 2.375, 12.279], [6.854, 8.548, 14.404], [6.173, 2.433, 9.742], [0.121, 3.906, 8.999], [8.699, 10.322, 7.873], [7.554, 8.307, 9.073], [7.067, 2.107, 12.172], [9.25, 2.354, 13.587], [0.443, 6.768, 9.635], [1.5, 1.894, 9.659], [2.088, 3.343, 7.363], [0.761, 5.22, 11.782], [8.38, 9.696, 9.3], [4.839, 3.0, 9.074], [8.663, 2.715, 10.105], [0.926, 7.344, 14.329], [5.295, 6.881, 6.394], [8.291, 9.233, 17.625], [7.656, 0.483, 21.949], [7.328, 9.233, 20.136], [7.436, 0.214, 16.652], [9.547, 0.344, 14.205], [0.58, 0.504, 18.375], [10.097, 0.488, 21.898], [4.8, 9.239, 19.94], [3.34, 1.75, 14.755], [9.47, 7.042, 14.533], [0.966, 3.983, 20.425], [2.406, 3.982, 21.951], [4.847, 7.487, 21.898], [8.802, 5.733, 21.525], [5.879, 5.488, 16.086], [7.656, 3.983, 21.953], [2.079, 2.233, 20.137], [9.957, 2.205, 17.741], [4.856, 9.007, 17.668], [9.253, 4.126, 17.022], [5.306, 5.584, 14.125], [3.572, 7.268, 17.515], [2.406, 0.482, 21.951], [3.466, 9.557, 16.26], [8.438, 9.044, 14.608], [5.938, 0.167, 18.032], [7.328, 2.234, 20.138], [3.551, 5.732, 21.526], [3.552, 9.231, 21.525], [6.216, 3.984, 20.426], [9.209, 6.906, 16.521], [4.876, 5.644, 17.836], [10.234, 9.288, 17.775], [2.078, 9.233, 20.136], [7.928, 2.009, 17.412], [3.683, 4.152, 17.249], [7.438, 1.037, 14.634], [6.259, 4.241, 18.348], [0.839, 3.936, 18.272], [3.688, 6.684, 14.666], [4.268, 3.962, 13.516], [1.142, 2.108, 16.48], [1.989, 3.932, 16.5], [0.965, 0.483, 20.425], [8.802, 2.233, 21.526], [10.097, 3.988, 21.895], [10.051, 2.24, 19.941], [6.047, 7.452, 18.255], [7.657, 7.483, 21.95], [0.966, 7.483, 20.423], [8.802, 9.233, 21.525], [2.406, 7.481, 21.949], [10.05, 9.242, 19.939], [10.05, 5.742, 19.94], [2.324, 7.58, 15.904], [0.985, 0.4, 14.101], [9.3, 5.216, 14.086], [10.254, 5.755, 17.796], [2.078, 5.731, 20.136], [2.06, 0.465, 15.694], [6.216, 7.483, 20.425], [9.569, 0.518, 16.299], [6.215, 0.482, 20.424], [7.121, 6.957, 14.337], [7.329, 5.732, 20.139], [10.097, 7.488, 21.896], [0.631, 7.541, 18.35], [3.551, 2.232, 21.527], [4.801, 2.239, 19.942], [4.846, 3.987, 21.898], [4.847, 0.484, 21.897], [4.8, 5.742, 19.941], [1.316, 5.81, 16.484], [7.5, 7.605, 17.054], [1.813, 3.804, 14.376], [1.016, 9.169, 16.218], [7.243, 3.884, 16.564], [2.39, 6.962, 13.109], [0.082, 3.954, 13.237], [5.307, 6.545, 12.34]]}, "structure_after_r2SCAN": {"cell_angstrom": [10.5, 10.5, 27.0], "elements": "O Si O Si O O O Si Si Si Si O O O O O O O Si O O O O O O O O Si Si O O O Si Si Si Si O O O O O Si O Si Si O O Si O O O Si Si Si O O Si O O O O O O O O O O Si Si O O Si O O O Hf Hf O O O O Hf Hf O O Hf O O O Hf Hf O Hf O O O O O O Hf Hf Hf O Hf Hf O O O O O O O O O Hf Hf Hf O O O O Hf Hf O O O Hf O O Hf O Hf Hf O Hf O O O O Hf O O O O O Li O O In Li In O", "tags": "00011100100010000111001100100010110000110000111000011111110011111011111012211122112222122111112111222211121111111112222122222211112121212212222211111111", "positions_angstrom": [[5.39, 8.342, 5.68], [2.246, 3.444, 5.764], [2.34, 6.485, 7.748], [2.668, 9.206, 11.037], [8.965, 5.286, 10.422], [6.135, 8.925, 15.712], [1.194, 2.421, 5.047], [0.856, 8.887, 6.263], [8.964, 4.093, 9.32], [4.861, 2.137, 6.379], [2.404, 6.354, 6.119], [0.125, 1.775, 7.372], [9.786, 9.237, 9.928], [1.341, 10.381, 5.825], [5.27, 7.155, 7.996], [6.27, 3.005, 6.391], [5.158, 4.375, 8.239], [3.772, 2.938, 10.259], [2.7, 1.804, 10.721], [9.745, 7.399, 11.867], [3.773, 2.955, 5.472], [7.704, 4.504, 8.274], [6.075, 8.909, 12.946], [6.871, 3.531, 14.361], [3.962, 6.274, 5.75], [1.108, 8.76, 7.86], [2.637, 8.202, 9.762], [6.443, 4.4, 7.244], [5.823, 9.786, 6.294], [7.312, 9.922, 5.705], [7.593, 0.242, 10.191], [1.628, 7.661, 5.524], [7.541, 2.275, 13.629], [7.39, 1.802, 10.545], [0.986, 2.712, 8.352], [5.941, 8.342, 8.852], [6.418, 5.698, 6.251], [5.719, 9.681, 7.923], [3.164, 0.24, 10.762], [1.199, 9.18, 11.675], [4.353, 1.982, 7.93], [0.433, 1.247, 5.868], [5.031, 0.62, 5.82], [8.786, 10.09, 6.258], [10.127, 8.977, 11.474], [5.382, 8.437, 10.36], [3.589, 8.496, 12.172], [1.553, 7.498, 8.762], [9.752, 8.802, 5.995], [9.444, 0.815, 5.406], [1.853, 4.984, 5.429], [3.038, 2.815, 13.621], [10.265, 6.111, 10.937], [5.146, 8.02, 11.922], [9.286, 9.996, 12.327], [2.291, 2.302, 12.222], [6.838, 8.429, 14.304], [6.205, 2.415, 9.678], [0.121, 3.906, 8.999], [8.699, 10.322, 7.873], [7.552, 8.278, 9.046], [7.046, 2.035, 12.106], [9.234, 2.249, 13.53], [0.433, 6.75, 9.606], [1.514, 1.869, 9.627], [2.088, 3.343, 7.363], [0.824, 5.211, 11.745], [8.386, 9.659, 9.28], [4.852, 2.992, 9.072], [8.678, 2.682, 10.082], [0.893, 7.137, 14.226], [5.295, 6.881, 6.394], [8.233, 9.066, 17.489], [7.594, 0.297, 21.812], [7.265, 9.047, 19.999], [7.367, 0.067, 16.567], [9.515, 0.236, 14.138], [0.573, 0.32, 18.224], [10.034, 0.302, 21.761], [4.737, 9.053, 19.802], [3.292, 1.625, 14.682], [9.43, 6.898, 14.39], [0.903, 3.796, 20.288], [2.343, 3.795, 21.814], [4.784, 7.301, 21.761], [8.739, 5.547, 21.388], [5.874, 5.395, 15.973], [7.593, 3.796, 21.816], [2.016, 2.046, 20.0], [9.919, 2.034, 17.629], [4.794, 8.831, 17.582], [9.239, 3.95, 16.84], [5.289, 5.473, 14.023], [3.52, 7.099, 17.408], [2.344, 0.296, 21.814], [3.405, 9.39, 16.176], [8.424, 8.907, 14.494], [5.884, -0.002, 17.933], [7.266, 2.048, 20.0], [3.488, 5.546, 21.389], [3.489, 9.045, 21.387], [6.153, 3.798, 20.289], [9.159, 6.723, 16.372], [4.827, 5.483, 17.704], [10.178, 9.117, 17.644], [2.015, 9.047, 19.999], [7.891, 1.858, 17.32], [3.666, 4.002, 17.051], [7.402, 0.924, 14.547], [6.197, 4.066, 18.214], [0.786, 3.76, 18.147], [3.652, 6.522, 14.559], [4.255, 3.831, 13.422], [1.084, 1.953, 16.348], [1.944, 3.767, 16.392], [0.902, 0.297, 20.288], [8.739, 2.047, 21.389], [10.034, 3.802, 21.758], [9.988, 2.054, 19.804], [5.999, 7.286, 18.123], [7.594, 7.296, 21.813], [0.903, 7.297, 20.286], [8.739, 9.046, 21.388], [2.343, 7.295, 21.812], [9.987, 9.056, 19.802], [9.987, 5.556, 19.802], [2.27, 7.423, 15.804], [0.948, 0.276, 14.01], [9.228, 5.108, 13.813], [10.208, 5.585, 17.658], [2.016, 5.545, 19.999], [2.007, 0.31, 15.611], [6.153, 7.297, 20.288], [9.512, 0.357, 16.212], [6.152, 0.296, 20.287], [7.075, 6.837, 14.207], [7.266, 5.546, 20.002], [10.034, 7.302, 21.758], [0.584, 7.37, 18.202], [3.488, 2.046, 21.39], [4.738, 2.052, 19.805], [4.783, 3.801, 21.76], [4.784, 0.298, 21.76], [4.737, 5.555, 19.804], [1.283, 5.641, 16.379], [7.432, 7.435, 16.897], [1.789, 3.711, 14.283], [0.941, 9.004, 16.057], [7.205, 3.735, 16.462], [2.302, 6.603, 13.017], [0.083, 3.837, 13.104], [5.262, 6.458, 12.232]]}, "run_times": ["melt and quench of 2 cells with the learned potential PET-MAD, 64 runs (152 atoms): 3,425 to 6,943 s each on 4 vCPUs (AMD EPYC, Intel Xeon).", "r²SCAN relaxation, 128 runs (152 atoms): 103 to 882 s each on 16 vCPUs (AMD EPYC, Intel Xeon).", "HSE06 single point, 4 runs (152 atoms): 341 to 690 s each on 16 vCPUs (AMD EPYC, Intel Xeon)."]}